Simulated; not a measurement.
{"formula": "Ti4O", "space_group": "Pmmm", "property": "orbital make-up of the electronic states", "method": {"name": "r²SCAN, with Löwdin's projections of the states", "program": "our DFT code", "known_error": "In our tests on 61 crystals, our DFT code and VASP agreed within 0.05 eV on a centre and 1 point on a share nine times in ten, but another choice of orbitals often changes a share by 10 to 60% of itself, and typically moves a centre by 0.1 eV, or by 0.3 for an early metal's d and 0.7 for a metal's p."}, "notes": ["Our DFT code projects the states on free atoms' orbitals, made orthogonal by Löwdin's method, and our own script averages over energy, so counts and shares are approximate.", "A shell's centre is the mean energy of the middle 80% of its filled states, over all its element's atoms, and its marks are the means around their 10% and 90% points. Its count includes its share of the bonds, so a formally empty shell has one too.", "What a shell has below the lowest energy that is counted, as in the 2s bands of N, O and F, is left out, so its count can be short.", "Energies are from the Fermi level, and states are counted down to −12 eV. A shell may have gaps between its marks, so its centre is a mean and needn't be a level. Weight in a distant band can pull a mark far out, and the centre too.", "Densities of states are of both spins, and are converged to about 5%, except beside narrow peaks and in dips. Those at the Fermi level are averaged over about 0.1 eV, so beside a steep edge they take in its tail.", "The rest of the states lies in shells that aren't named, such as most elements' outer s, or in no orbital, as between the atoms. Most metals' empty p shells aren't projected on, so their neighbours' counts and shares take in part of that weight."], "values": {"filled_shells": {"Ti 3d": {"electrons_per_atom": 2.9, "centre_eV": -1.49, "lower_mark_eV": -4.4, "upper_mark_eV": -0.5}, "O 2p": {"electrons_per_atom": 4.9, "centre_eV": -7.45, "lower_mark_eV": -8.0, "upper_mark_eV": -6.1}}, "states_at_the_fermi_level_per_eV_per_atom": 0.66, "mean_states_per_eV_per_atom_in_ranges_from_the_fermi_level": {"−1.5 to 0 eV": 0.89, "−0.3 to 0 eV": 0.54, "0 to 0.3 eV": 0.74, "0 to 1.5 eV": 1.03}, "shares_at_the_fermi_level_percent": {"Ti 3d": 91, "O 2p": 1, "the rest": 8}, "states_at_the_fermi_level_per_eV_per_atom_of_its_element": {"Ti 3d": 0.75, "O 2p": 0.037}}, "structure": {"cell": {"a": 4.453, "b": 5.782, "c": 8.222}, "sites": [["Ti", "1a", 0, 0, 0], ["Ti", "1d", 0.5, 0, 0.5], ["Ti", "1e", 0, 0.5, 0], ["Ti", "1h", 0.5, 0.5, 0.5], ["Ti", "4u", 0, 0.2522, 0.3269], ["Ti", "4v", 0.5, 0.2507, 0.175], ["O", "1b", 0.5, 0, 0], ["O", "1c", 0, 0, 0.5], ["O", "1f", 0.5, 0.5, 0]], "relaxed_in": "r²SCAN", "starting_structure": "a calculated one from the Open Quantum Materials Database"}, "ground_state": {"method": "r²SCAN", "program": "our DFT code", "energy_above_hull_meV_per_atom": 16, "magnetic_order": "none"}, "notes_on_the_results": {"notes": ["Within 1.5 eV of the Fermi level the density of states, per eV and atom and averaged over about 0.1 eV, is highest (1.43) at +1.05 eV. Within 1.5 eV of the Fermi level it is lowest (0.49) at −0.20 eV.", "The remaining notes are on the crystal's structure and ground state.", "Another structure of this formula, one built by analogy with a form of Zr₄O, in space group R-3, lies 9 meV per atom below the crystal."]}, "run_times": {"this_property": ["Our DFT code, r²SCAN single point with density of states (15 atoms, 240 k-points, 1,440-point k-mesh for the density of states): 42 s on 16 vCPUs (AMD EPYC)."]}}